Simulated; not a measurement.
{"formula": "Ac3RuO6(BO3)", "space_group": "P6_3", "property": "electric field gradients and quadrupole couplings", "method": {"name": "r²SCAN", "program": "dft", "known_error": "In our tests on 74 crystals, none a known magnet or with a U, 83 quadrupole couplings lay typically 10% from the measured ones, but small ones can be far off, and in four salts with nearly degenerate d orbitals Fe's Mössbauer splittings were mostly 1.6 to 3 times too large."}, "notes": ["The gradients are for atoms at rest. Vzz is the tensor's principal value of largest size. A coupling is the size of eQVzz/h, for the isotope's tabulated quadrupole moment Q (Stone, IAEA, INDC(NDS)-0833, 2021). A site's number counts its element's sites in the structure's order.", "We haven't compared a gradient at Ac with measurement, so the known error doesn't cover it.", "The values leave out spin–orbit coupling.", "The remaining notes are on the crystal's structure and ground state.", "The magnetic orders were compared without spin–orbit coupling, which is strong on Ru, and can change which is lowest.", "r²SCAN can choose the wrong magnetic order, or give one to a crystal that really has none."], "caution": "Some of these results are doubtful; see the notes after them.", "structure": {"cell": {"a": 9.047, "c": 5.819}, "sites": [["Ac", "6c", 0.0803, 0.3602, 0], ["Ru", "2b", "1/3", "2/3", 0.4549], ["B", "2a", 0, 0, 0.3389], ["O", "6c", 0.0383, 0.1678, 0.3452], ["O", "6c", 0.1437, 0.6194, 0.2428], ["O", "6c", 0.2579, 0.4751, 0.6477]], "relaxed_in": "r²SCAN", "starting_structure": "a guess, made by putting other elements into another crystal's structure, and relaxing or resizing it with learned potentials"}, "values": {"sites": {"Ac": {"Vzz_1e21_V_per_m2": -18.5, "asymmetry": 0.3}, "Ru": {"Vzz_1e21_V_per_m2": -15.0, "asymmetry": 0.26, "isotope": "101Ru", "quadrupole_coupling_size_MHz": 167, "highest_NQR_line_MHz": 49.3}, "B": {"Vzz_1e21_V_per_m2": 2.64, "asymmetry": 0.02, "Vzz_axis": "along c", "isotope": "11B", "quadrupole_coupling_size_MHz": 2.6, "highest_NQR_line_MHz": 1.3}, "O1": {"Vzz_1e21_V_per_m2": -4.52, "asymmetry": 0.89, "isotope": "17O", "quadrupole_coupling_size_MHz": 2.8, "highest_NQR_line_MHz": 0.753}, "O2": {"Vzz_1e21_V_per_m2": 8.83, "asymmetry": 0.74, "isotope": "17O", "quadrupole_coupling_size_MHz": 5.47, "highest_NQR_line_MHz": 1.51}, "O3": {"Vzz_1e21_V_per_m2": 9.24, "asymmetry": 0.53, "isotope": "17O", "quadrupole_coupling_size_MHz": 5.72, "highest_NQR_line_MHz": 1.63}}}, "ground_state": {"method": "r²SCAN", "program": "dft", "energy_above_hull_meV_per_atom": 5, "magnetic_order": "antiferromagnetic"}, "notes_on_the_results": {"notes": ["Among the atoms of B, Vzz lies along 2 different directions.", "By Löwdin's projections, B's p orbital along the axis of Vzz holds 0.54 electrons, and the two across it 0.65 each on average. These counts move charge from anions to cations, so they compare only between sites with like neighbours, and to about 0.03 electron. In our tests an imbalance of under 0.2 electron followed the gradient poorly.", "The gradients are those of the magnetic state, whose order, uneven filling of the orbitals or slight distortion can give a site a gradient or an asymmetry that the structure's symmetry forbids. Where it makes a site's atoms differ, the largest is given. Vzz runs from −18.5 to +8.5 at Ac, from +6.14 to +8.83 at O2 and from −8.23 to +9.24 at O3. An NQR line leaves out the hyperfine field of that order, which would split it.", "Where the asymmetry is near 1, Vzz's sign and axis say little.", "The remaining notes are on the crystal's structure and ground state.", "In its magnetic order, a distortion strains the crystal by up to 1.0% and shifts atoms by up to 0.09 Å, which is averaged out in the structure that is given.", "Without a U, the gap in r²SCAN of a compound with moments on an open d shell can be several times too narrow."]}, "run_times": {"this_property": ["r²SCAN single point with electric field gradients (56 atoms, 56 k-points, spin-polarised): 9.2 min on 16 vCPUs (Intel Xeon).", "r²SCAN single point (56 atoms, 56 k-points, spin-polarised): 12 min on 16 vCPUs (Intel Xeon).", "Together these used 5.8 vCPU-hours."]}}